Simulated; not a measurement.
{"subject": "Diffusion of Mg along the (11-24)[1-100] symmetric tilt boundary of Ru (hcp)", "series": ["Solutes and the host's own atoms diffusing along the (11-24)[1-100] symmetric tilt boundary of Ru (hcp), in which the moving element changes", "Diffusion of Mg along grain boundaries of Ru (hcp), in which the boundary changes", "Diffusion of Mg along the (11-24)[1-100] symmetric tilt boundary of metals, in which the host changes"], "method": "Plane-wave PAW r²SCAN, at a cutoff of 450 eV, with no spin–orbit coupling, zero-point energy, tunnelling or entropy. The periodic cell has 120 sites and one defect, 8.3 Å from its images. Its size is fixed, as are the atoms at its second boundary, 12.9 Å away. The perfect crystal's cell has 96 sites, and meshes that are about as dense. A learned potential proposed the defect's forms and the hops between them, some of several atoms at once, within about 4.5 Å of the boundary. An optimiser of ours then relaxed on r²SCAN's forces the forms that might be lowest, and the forms and saddles of the lowest routes, aiming at 0.03 eV/Å, on 6 k-points and with a Gaussian smearing of 0.25 eV. Those runs had no spin. It passed by those of the host's hops that the potential, corrected by the case's DFT results, put about 0.3 eV or more under their route's top. Hops in which atoms pass from site to site in a ring round the cell were left out. Each relaxed hop was traced from end to end, in steps that move no atom by more than about 1 Å, so a short one may have no points but its ends and its top. No frequencies were calculated. Each energy is a single point on 34 k-points, with a search for lower electronic states, extrapolated from a smearing of 0.15 eV. There the program solves a few k-points and interpolates to the rest, and the search's trials take a coarser mesh. The other methods are such single points on r²SCAN's deciding structures, on 34 k-points, scaled to their own volume of Ru: PBEsol (360 eV, lengths × 0.9954) and RPBE (360 eV, lengths × 1.0116). Lengths, charges and moments are r²SCAN's. A route is a chain of hops that carries Mg on without end, at least partly along the named direction, and its migration barrier is its highest point over that defect's lowest form. A guest and its vacancy or extra atom travel together, within about half the cell's width, so routes on which they part are left out. Each activation energy counts from the lowest state in its own cell, so where the boundary binds the mover it can have a higher one than the crystal and still carry more. An activation energy adds the cost of forming that defect from the lowest state of Mg in the same cell, with the host's atoms taken from or given to the perfect crystal.", "known_errors": "In random cases without a gap, a second search, twice as hard and on another potential, changed the easiest direction's value by 0.03 eV on average (2% of the mean value), and by over 0.1 eV in 4 of 32, and the other direction's by 0.02 eV on average (1% of the mean value), and by over 0.1 eV in 3 of 32. In tests, mostly of metals' grain boundaries, a new search in a cell of about twice the area changed the easiest direction's value by 0.15 eV on average (8% of the mean value), and by over 0.1 eV in 7 of 12, and the other direction's by 0.13 eV on average (6% of the mean value), and by over 0.1 eV in 3 of 11. One ordered boundary or interface at 0 K isn't a real one, which is more disordered and has many routes.", "lab_check": "This sort missed its lab check, of activation energies in metals. Differences between guests in one metal were off by 0.41 eV, or 148% of their measured size. Differences between metals' self-diffusion were off by 0.50 eV, or 54% of their measured size. Most guests' measurements are of the triple product, which includes segregation, and were compared with the route's top over the guest in the perfect crystal. The median of three of our higher-energy boundaries stood for a polycrystal. Each was taken in its easiest direction, though a real polycrystal needs the harder ones too.", "clean_boundary": {"method": "r²SCAN", "crystal": "hcp", "disorientation_deg": 76.47, "energy_J_m2": 1.985, "excess_volume_A": 0.33, "work_of_separation_J_m2": 5.03, "roomiest_hole_radius_A": 2.19, "roomiest_hole_radius_in_the_bulk_A": 1.89, "repeat_in_coincidence_cells": 1, "found_by": "A search of 1,062 trials on interatomic potentials, ranked by the learned PET-MAD, varied the grains' slide, the boundary's number of atoms and its repeat, at the crystal's composition. r²SCAN relaxed the lowest candidates, and this is the lowest of those that ended soundly, or the simplest that ties with it."}, "doubts": ["Some of these results are doubtful; see the notes after them."], "in_the_perfect_crystal": [{"defect": "Mg on a site", "searched": {"PET-MAD": {"starts": 5, "forms": 1}, "r²SCAN": {"forms": 1}}, "forms": [{"form": "A", "Mg": {"neighbours_A": {"Ru": [2.69, 2.69, 2.69, 2.69, 2.69, 2.69, 2.74, 2.74, 2.74, 2.74, 2.74, 2.74]}, "next_atom_beyond_those_A": 3.77, "Voronoi_volume_A3": 14.1, "from_the_nearest_Ru_site_A": 0.0, "Bader_charge_e": 1.6}, "over_the_lowest_form_eV": {"r²SCAN": 0.0}}], "lowest_form_over_the_lowest_state_of_Mg_here_eV": {"r²SCAN": 0.0, "PBEsol": 0.0, "RPBE": 0.0}}, {"defect": "Mg in place of Ru, with one Ru vacancy", "searched": {"PET-MAD": {"starts": 40, "forms": 9, "paths": 32}, "r²SCAN": {"forms": 5, "paths": 3, "further_tops_looked_at": 1}}, "forms": [{"form": "A", "Mg": {"neighbours_A": {"Ru": [2.64, 2.65, 2.68, 2.68, 2.73, 2.73, 2.73, 2.78, 2.79, 2.8, 2.81]}, "next_atom_beyond_those_A": 3.66, "Voronoi_volume_A3": 15.7, "from_the_nearest_Ru_site_A": 0.15, "Bader_charge_e": 1.59}, "emptiest_Ru_site_before_it_was_emptied": {"neighbours_A": {"Ru": [2.64, 2.64, 2.64, 2.64, 2.64, 2.64, 2.7, 2.7, 2.7, 2.7, 2.7, 2.7]}, "next_atom_beyond_those_A": 3.78, "Voronoi_volume_A3": 13.5}, "nearest_atom_to_that_site_now_A": 2.5, "Mg_to_that_A": 2.5, "over_the_lowest_form_eV": {"r²SCAN": 0.0}}, {"form": "B", "Mg": {"neighbours_A": {"Ru": [2.66, 2.66, 2.68, 2.68, 2.69, 2.72, 2.74, 2.74, 2.78, 2.79, 2.87]}, "next_atom_beyond_those_A": 3.66, "Voronoi_volume_A3": 15.6, "from_the_nearest_Ru_site_A": 0.12, "Bader_charge_e": 1.58}, "emptiest_Ru_site_before_it_was_emptied": {"neighbours_A": {"Ru": [2.64, 2.64, 2.64, 2.64, 2.64, 2.64, 2.7, 2.7, 2.7, 2.7, 2.7, 2.7]}, "next_atom_beyond_those_A": 3.78, "Voronoi_volume_A3": 13.5}, "nearest_atom_to_that_site_now_A": 2.59, "Mg_to_that_A": 2.59, "over_the_lowest_form_eV": {"r²SCAN": 0.07}}, {"form": "C", "Mg": {"neighbours_A": {"Ru": [2.69, 2.69, 2.69, 2.69, 2.69, 2.69, 2.73, 2.74, 2.74, 2.74, 2.74, 2.75]}, "next_atom_beyond_those_A": 3.76, "Voronoi_volume_A3": 14.1, "from_the_nearest_Ru_site_A": 0.0, "Bader_charge_e": 1.59}, "emptiest_Ru_site_before_it_was_emptied": {"neighbours_A": {"Ru": [2.64, 2.64, 2.64, 2.64, 2.64, 2.64, 2.7, 2.7, 2.7, 2.7, 2.7, 2.7]}, "next_atom_beyond_those_A": 3.78, "Voronoi_volume_A3": 13.5}, "nearest_atom_to_that_site_now_A": 2.61, "Mg_to_that_A": 4.68, "over_the_lowest_form_eV": {"r²SCAN": 0.22}}], "lowest_form_over_the_lowest_state_of_Mg_here_eV": {"r²SCAN": 2.55, "PBEsol": 2.73, "RPBE": 2.38}, "main_hops": [{"hop": 1, "between_forms": ["B", "B"], "atoms_that_move_A": [["Mg", 2.47]], "Mg_at_the_top": {"neighbours_A": {"Ru": [2.43, 2.48, 2.49, 2.56, 2.89, 2.89, 2.89, 2.89]}, "next_atom_beyond_those_A": 3.48, "Voronoi_volume_A3": 17.4, "Bader_charge_e": 1.58}, "top_over_its_two_ends_eV": {"r²SCAN": [0.76, 0.76]}, "top_over_the_lowest_form_eV": {"r²SCAN": 0.83}}, {"hop": 2, "between_forms": ["B", "B"], "atoms_that_move_A": [["Ru", 2.77]], "Ru_at_the_top": {"neighbours_A": {"Ru": [2.37, 2.45, 2.45, 2.82, 2.82, 2.82, 2.82], "Mg": [2.58]}, "next_atom_beyond_those_A": 3.48, "Voronoi_volume_A3": 16.9, "Bader_charge_e": -0.11}, "top_over_its_two_ends_eV": {"r²SCAN": [2.22, 2.22]}, "top_over_the_lowest_form_eV": {"r²SCAN": 2.3}}, {"hop": 3, "between_forms": ["B", "C"], "atoms_that_move_A": [["Ru", 2.62]], "Ru_at_the_top": {"neighbours_A": {"Ru": [2.4, 2.44, 2.44, 2.53, 2.81, 2.81, 2.83, 2.83]}, "next_atom_beyond_those_A": 3.47, "Voronoi_volume_A3": 16.8, "Bader_charge_e": 0.06}, "top_over_its_two_ends_eV": {"r²SCAN": [2.27, 2.12]}, "top_over_the_lowest_form_eV": {"r²SCAN": 2.34}}], "lowest_route_in_any_direction": {"hops_in_a_repeat": 5, "repeat_A": 2.7, "highest_hop": 3, "migration_barrier_eV": {"r²SCAN": 2.34, "PBEsol": 2.43, "RPBE": 2.16}}}, {"defect": "Mg as an interstitial, or on a site beside an interstitial Ru atom", "not_calculated": "The learned potential put this defect's forms, and any routes that it found, over 1 eV above another's."}], "at_the_boundary": [{"defect": "Mg on a site", "searched": {"PET-MAD": {"starts": 22, "forms": 6}, "r²SCAN": {"forms": 1}}, "forms": [{"form": "A", "Mg": {"height_A": 0.0, "neighbours_A": {"Ru": [2.79, 2.79, 2.8, 2.8, 2.81, 2.81, 2.82, 2.82, 2.82, 2.82, 2.84, 2.84]}, "next_atom_beyond_those_A": 3.71, "Voronoi_volume_A3": 16.3, "from_the_nearest_Ru_site_A": 0.03, "Bader_charge_e": 1.59}, "over_the_lowest_form_eV": {"r²SCAN": 0.0}}], "lowest_form_over_the_lowest_state_of_Mg_here_eV": {"r²SCAN": 0.0, "PBEsol": 0.0, "RPBE": 0.0}}, {"defect": "Mg in place of Ru, with one Ru vacancy", "searched": {"PET-MAD": {"starts": 194, "forms": 170, "paths": 647}, "r²SCAN": {"forms": 20, "paths": 19, "further_tops_looked_at": 16}}, "forms": [{"form": "A", "Mg": {"height_A": 0.0, "neighbours_A": {"Ru": [2.66, 2.68, 2.71]}, "next_atom_beyond_those_A": 3.07, "Voronoi_volume_A3": 19.3, "from_the_nearest_Ru_site_A": 1.16, "Bader_charge_e": 1.6}, "emptiest_Ru_site_before_it_was_emptied": {"height_A": 1.16, "neighbours_A": {"Ru": [2.32, 2.52, 2.55, 2.57, 2.61, 2.63, 2.64, 2.79, 2.8, 2.83]}, "next_atom_beyond_those_A": 3.63, "Voronoi_volume_A3": 14.0}, "nearest_atom_to_that_site_now_A": 1.17, "Mg_to_that_A": 1.17, "over_the_lowest_form_eV": {"r²SCAN": 0.0}}, {"form": "B", "Mg": {"height_A": 1.27, "neighbours_A": {"Ru": [2.67, 2.71, 2.71, 2.85, 2.86, 2.87, 2.93, 2.95, 3.05, 3.1, 3.15, 3.26, 3.32]}, "next_atom_beyond_those_A": 3.44, "Voronoi_volume_A3": 17.5, "from_the_nearest_Ru_site_A": 0.69, "Bader_charge_e": 1.6}, "emptiest_Ru_site_before_it_was_emptied": {"height_A": 1.16, "neighbours_A": {"Ru": [2.32, 2.52, 2.55, 2.57, 2.61, 2.63, 2.64, 2.79, 2.8, 2.83]}, "next_atom_beyond_those_A": 3.63, "Voronoi_volume_A3": 14.0}, "nearest_atom_to_that_site_now_A": 1.85, "Mg_to_that_A": 2.11, "host_atoms_well_off_their_sites": 1, "over_the_lowest_form_eV": {"r²SCAN": 1.05}}, {"form": "C", "Mg": {"height_A": 1.23, "neighbours_A": {"Ru": [2.6, 2.68, 2.68, 2.73, 2.81, 2.94, 3.0, 3.04, 3.1, 3.19, 3.22, 3.28]}, "next_atom_beyond_those_A": 3.51, "Voronoi_volume_A3": 18.7, "from_the_nearest_Ru_site_A": 0.58, "Bader_charge_e": 1.59}, "emptiest_Ru_site_before_it_was_emptied": {"height_A": 0.0, "neighbours_A": {"Ru": [2.68, 2.68, 2.74, 2.74, 2.75, 2.75, 2.79, 2.79, 2.8, 2.8, 2.83, 2.83]}, "next_atom_beyond_those_A": 3.77, "Voronoi_volume_A3": 15.5}, "nearest_atom_to_that_site_now_A": 2.27, "Mg_to_that_A": 2.27, "over_the_lowest_form_eV": {"r²SCAN": 1.23}}, {"form": "D", "Mg": {"height_A": 1.17, "neighbours_A": {"Ru": [2.38, 2.54, 2.58, 2.62, 2.67, 2.68, 2.68, 2.79, 2.81, 2.83]}, "next_atom_beyond_those_A": 3.57, "Voronoi_volume_A3": 14.5, "from_the_nearest_Ru_site_A": 0.03, "Bader_charge_e": 1.57}, "emptiest_Ru_site_before_it_was_emptied": {"height_A": 1.16, "neighbours_A": {"Ru": [2.32, 2.52, 2.55, 2.57, 2.61, 2.63, 2.64, 2.79, 2.8, 2.83]}, "next_atom_beyond_those_A": 3.63, "Voronoi_volume_A3": 14.0}, "nearest_atom_to_that_site_now_A": 2.0, "Mg_to_that_A": 5.22, "over_the_lowest_form_eV": {"r²SCAN": 1.23}}, {"form": "E", "Mg": {"height_A": 0.07, "neighbours_A": {"Ru": [2.76, 2.76, 2.77, 2.78, 2.79, 2.8, 2.82, 2.88, 2.88, 2.91, 2.98]}, "next_atom_beyond_those_A": 3.57, "Voronoi_volume_A3": 18.1, "from_the_nearest_Ru_site_A": 0.18, "Bader_charge_e": 1.58}, "emptiest_Ru_site_before_it_was_emptied": {"height_A": 1.78, "neighbours_A": {"Ru": [2.6, 2.61, 2.63, 2.64, 2.66, 2.68, 2.68, 2.69, 2.75, 2.76, 2.8]}, "next_atom_beyond_those_A": 3.56, "Voronoi_volume_A3": 14.6}, "nearest_atom_to_that_site_now_A": 2.55, "Mg_to_that_A": 2.58, "over_the_lowest_form_eV": {"r²SCAN": 1.25}}, {"form": "F", "Mg": {"height_A": 1.15, "neighbours_A": {"Ru": [2.57, 2.67, 2.68, 2.81, 2.81, 2.98, 2.99, 3.05, 3.14, 3.16, 3.22]}, "next_atom_beyond_those_A": 3.34, "Voronoi_volume_A3": 18.8, "from_the_nearest_Ru_site_A": 0.71, "Bader_charge_e": 1.6}, "emptiest_Ru_site_before_it_was_emptied": {"height_A": 0.0, "neighbours_A": {"Ru": [2.68, 2.68, 2.74, 2.74, 2.75, 2.75, 2.79, 2.79, 2.8, 2.8, 2.83, 2.83]}, "next_atom_beyond_those_A": 3.77, "Voronoi_volume_A3": 15.5}, "nearest_atom_to_that_site_now_A": 2.18, "Mg_to_that_A": 2.18, "over_the_lowest_form_eV": {"r²SCAN": 1.34}}], "lowest_form_over_the_lowest_state_of_Mg_here_eV": {"r²SCAN": 0.98, "PBEsol": 0.92, "RPBE": 0.85}, "main_hops": [{"hop": 1, "between_forms": ["E", "F"], "atoms_that_move_A": [["Mg", 2.0]], "Mg_at_the_top": {"height_A": 0.55, "neighbours_A": {"Ru": [2.58, 2.6, 2.7, 2.71, 2.79, 2.93, 2.96, 3.01]}, "next_atom_beyond_those_A": 3.31, "Voronoi_volume_A3": 19.7, "Bader_charge_e": 1.59}, "top_over_its_two_ends_eV": {"r²SCAN": [0.28, 0.19]}, "top_over_the_lowest_form_eV": {"r²SCAN": 1.53}}, {"hop": 2, "between_forms": ["A", "D"], "atoms_that_move_A": [["Ru", 2.67], ["Ru", 2.59], ["Mg", 1.17]], "Mg_at_the_top": {"height_A": 0.67, "neighbours_A": {"Ru": [2.56, 2.66, 2.68, 2.69, 2.77, 2.77, 2.85, 2.91, 2.96, 2.98]}, "next_atom_beyond_those_A": 3.3, "Voronoi_volume_A3": 16.5, "Bader_charge_e": 1.59}, "top_over_its_two_ends_eV": {"r²SCAN": [2.18, 0.95]}, "top_over_the_lowest_form_eV": {"r²SCAN": 2.18}}, {"hop": 3, "between_forms": ["one that isn't listed", "one that isn't listed"], "atoms_that_move_A": [["Ru", 2.67]], "Ru_at_the_top": {"height_A": 1.21, "neighbours_A": {"Ru": [2.42, 2.46, 2.48, 2.55, 2.78, 2.99], "Mg": [2.54]}, "next_atom_beyond_those_A": 3.2, "Voronoi_volume_A3": 17.0, "Bader_charge_e": -0.25}, "top_over_the_lowest_form_eV": {"r²SCAN": 2.27}}, {"hop": 4, "between_forms": ["C", "B"], "atoms_that_move_A": [["Ru", 2.62], ["Ru", 1.74]], "Ru_at_the_top": {"height_A": 0.61, "neighbours_A": {"Ru": [2.44, 2.49, 2.51, 2.59, 2.74, 2.75, 2.9, 2.95]}, "next_atom_beyond_those_A": 3.36, "Voronoi_volume_A3": 17.3, "Bader_charge_e": -0.0}, "top_over_its_two_ends_eV": {"r²SCAN": [1.09, 1.27]}, "top_over_the_lowest_form_eV": {"r²SCAN": 2.32}}], "lowest_route_along_[1-100]": {"hops_in_a_repeat": 11, "repeat_A": {"[1-100]": 4.68, "[22-4-3]": 0.0}, "highest_hop": 2, "migration_barrier_eV": {"r²SCAN": 2.18, "PBEsol": 2.28, "RPBE": 2.06}}, "lowest_route_along_[22-4-3]": {"hops_in_a_repeat": 26, "repeat_A": {"[1-100]": 0.0, "[22-4-3]": 6.89}, "highest_hop": 4, "migration_barrier_eV": {"r²SCAN": 2.32, "PBEsol": 2.58, "RPBE": 2.22}}}, {"defect": "Mg as an interstitial, or on a site beside an interstitial Ru atom", "searched": {"PET-MAD": {"starts": 126, "forms": 35, "paths": 508}, "r²SCAN": {"forms": 13, "paths": 10, "further_tops_looked_at": 2}}, "forms": [{"form": "A", "Mg": {"height_A": 0.0, "neighbours_A": {"Ru": [2.67, 2.77, 2.77, 2.77, 2.77, 2.83, 2.83, 2.88, 2.88, 3.02, 3.02, 3.03, 3.03]}, "next_atom_beyond_those_A": 3.49, "Voronoi_volume_A3": 16.5, "from_the_nearest_Ru_site_A": 0.12, "Bader_charge_e": 1.6}, "Ru_atom_farthest_off_a_site": {"height_A": 0.0, "neighbours_A": {"Ru": [2.35, 2.35, 2.45, 2.45, 2.52, 2.52, 2.53, 2.74], "Mg": [2.67]}, "next_atom_beyond_those_A": 3.11, "Voronoi_volume_A3": 12.3, "from_the_nearest_Ru_site_A": 2.06}, "Mg_to_that_A": 2.67, "host_atoms_well_off_their_sites": 1, "over_the_lowest_form_eV": {"r²SCAN": 0.0}}, {"form": "B", "Mg": {"height_A": 0.0, "neighbours_A": {"Ru": [2.61, 2.71, 2.71, 2.77, 2.78, 2.81, 2.81, 2.9, 2.9, 2.99, 2.99, 3.03, 3.03]}, "next_atom_beyond_those_A": 3.54, "Voronoi_volume_A3": 16.0, "from_the_nearest_Ru_site_A": 0.2, "Bader_charge_e": 1.59}, "Ru_atom_farthest_off_a_site": {"height_A": 0.0, "neighbours_A": {"Ru": [2.35, 2.36, 2.44, 2.44, 2.52, 2.52, 2.62, 2.79], "Mg": [2.61]}, "next_atom_beyond_those_A": 3.13, "Voronoi_volume_A3": 12.4, "from_the_nearest_Ru_site_A": 2.07}, "Mg_to_that_A": 2.61, "host_atoms_well_off_their_sites": 1, "over_the_lowest_form_eV": {"r²SCAN": 0.08}}, {"form": "C", "Mg": {"height_A": 0.0, "neighbours_A": {"Ru": [2.35, 2.35, 2.47, 2.47, 2.48, 2.48, 2.54, 2.65, 2.73]}, "next_atom_beyond_those_A": 3.06, "Voronoi_volume_A3": 12.1, "from_the_nearest_Ru_site_A": 2.07, "Bader_charge_e": 1.56}, "over_the_lowest_form_eV": {"r²SCAN": 0.39}}, {"form": "D", "Mg": {"height_A": 1.2, "neighbours_A": {"Ru": [2.46, 2.49, 2.56, 2.61, 2.62, 2.65, 2.67, 2.74, 2.89, 2.94, 2.96]}, "next_atom_beyond_those_A": 3.51, "Voronoi_volume_A3": 14.3, "from_the_nearest_Ru_site_A": 0.26, "Bader_charge_e": 1.57}, "Ru_atom_farthest_off_a_site": {"height_A": 0.1, "neighbours_A": {"Ru": [2.28, 2.38, 2.46, 2.48, 2.51, 2.52, 2.6, 2.7], "Mg": [2.56]}, "next_atom_beyond_those_A": 3.06, "Voronoi_volume_A3": 12.2, "from_the_nearest_Ru_site_A": 1.95}, "Mg_to_that_A": 2.56, "host_atoms_well_off_their_sites": 1, "over_the_lowest_form_eV": {"r²SCAN": 0.43}}, {"form": "E", "Mg": {"height_A": 1.69, "neighbours_A": {"Ru": [2.6, 2.6, 2.63, 2.75, 2.78, 2.79, 2.82, 2.88, 2.93, 2.99, 3.15, 3.17]}, "next_atom_beyond_those_A": 3.46, "Voronoi_volume_A3": 16.2, "from_the_nearest_Ru_site_A": 0.38, "Bader_charge_e": 1.6}, "Ru_atom_farthest_off_a_site": {"height_A": 0.01, "neighbours_A": {"Ru": [2.41, 2.43, 2.52, 2.55, 2.57, 2.61, 2.72, 2.84]}, "next_atom_beyond_those_A": 3.1, "Voronoi_volume_A3": 14.5, "from_the_nearest_Ru_site_A": 1.91}, "Mg_to_that_A": 3.47, "host_atoms_well_off_their_sites": 4, "over_the_lowest_form_eV": {"r²SCAN": 0.97}}, {"form": "F", "Mg": {"height_A": 1.28, "neighbours_A": {"Ru": [2.48, 2.59, 2.61, 2.63, 2.65, 2.65, 2.68, 2.79, 2.98, 3.11]}, "next_atom_beyond_those_A": 3.48, "Voronoi_volume_A3": 15.6, "from_the_nearest_Ru_site_A": 0.85, "Bader_charge_e": 1.57}, "Ru_atom_farthest_off_a_site": {"height_A": 0.12, "neighbours_A": {"Ru": [2.31, 2.42, 2.43, 2.52, 2.52, 2.58, 2.63, 2.87], "Mg": [2.65]}, "next_atom_beyond_those_A": 3.07, "Voronoi_volume_A3": 12.9, "from_the_nearest_Ru_site_A": 1.99}, "Mg_to_that_A": 2.65, "host_atoms_well_off_their_sites": 2, "over_the_lowest_form_eV": {"r²SCAN": 1.25}}, {"form": "G", "Mg": {"height_A": 1.38, "neighbours_A": {"Ru": [2.47, 2.48, 2.57, 2.61, 2.62, 2.67, 2.77, 2.78, 2.9]}, "next_atom_beyond_those_A": 3.4, "Voronoi_volume_A3": 15.5, "from_the_nearest_Ru_site_A": 1.25, "Bader_charge_e": 1.57}, "Ru_atom_farthest_off_a_site": {"height_A": 0.03, "neighbours_A": {"Ru": [2.41, 2.42, 2.48, 2.54, 2.7, 2.77, 2.79], "Mg": [2.67]}, "next_atom_beyond_those_A": 3.07, "Voronoi_volume_A3": 14.9, "from_the_nearest_Ru_site_A": 1.84}, "Mg_to_that_A": 2.67, "host_atoms_well_off_their_sites": 3, "over_the_lowest_form_eV": {"r²SCAN": 1.41}}], "lowest_form_over_the_lowest_state_of_Mg_here_eV": {"r²SCAN": 1.25, "PBEsol": 1.31, "RPBE": 1.14}, "main_hops": [{"hop": 1, "between_forms": ["C", "D"], "atoms_that_move_A": [["Ru", 2.25], ["Mg", 2.14]], "Mg_at_the_top": {"height_A": 0.3, "neighbours_A": {"Ru": [2.35, 2.4, 2.53, 2.53, 2.55, 2.64, 2.7, 2.75, 2.81, 3.06]}, "next_atom_beyond_those_A": 3.42, "Voronoi_volume_A3": 13.8, "Bader_charge_e": 1.56}, "top_over_its_two_ends_eV": {"r²SCAN": [1.56, 1.52]}, "top_over_the_lowest_form_eV": {"r²SCAN": 1.95}}, {"hop": 2, "between_forms": ["G", "F"], "atoms_that_move_A": [["Ru", 1.6]], "Ru_at_the_top": {"height_A": 0.68, "neighbours_A": {"Ru": [2.37, 2.4, 2.58, 2.64, 2.64], "Mg": [2.59]}, "next_atom_beyond_those_A": 2.95, "Voronoi_volume_A3": 15.3, "Bader_charge_e": -0.13}, "top_over_its_two_ends_eV": {"r²SCAN": [0.67, 0.83]}, "top_over_the_lowest_form_eV": {"r²SCAN": 2.08}}, {"hop": 3, "between_forms": ["E", "G"], "atoms_that_move_A": [["Ru", 1.62], ["Mg", 1.0], ["Ru", 0.94]], "Mg_at_the_top": {"height_A": 1.79, "neighbours_A": {"Ru": [2.45, 2.56, 2.56, 2.72, 2.84, 2.85, 2.88, 2.91, 2.95, 3.05]}, "next_atom_beyond_those_A": 3.17, "Voronoi_volume_A3": 16.1, "Bader_charge_e": 1.59}, "top_over_its_two_ends_eV": {"r²SCAN": [1.38, 0.95]}, "top_over_the_lowest_form_eV": {"r²SCAN": 2.35}}], "lowest_route_along_[1-100]": {"hops_in_a_repeat": 8, "repeat_A": {"[1-100]": 4.68, "[22-4-3]": 0.0}, "highest_hop": 3, "migration_barrier_eV": {"r²SCAN": 2.35, "PBEsol": 2.44, "RPBE": 2.2}}, "lowest_route_along_[22-4-3]": {"hops_in_a_repeat": 12, "repeat_A": {"[1-100]": 0.0, "[22-4-3]": 6.89}, "highest_hop": 2, "migration_barrier_eV": {"r²SCAN": 2.08, "PBEsol": 2.11, "RPBE": 1.96}}}], "result": {"in the perfect crystal": {"carried_in_r²SCAN_by": "Mg in place of Ru, with one Ru vacancy", "activation_energy_eV": {"r²SCAN": 4.9, "PBEsol": 5.16, "RPBE": 4.54}}, "along [1-100]": {"carried_in_r²SCAN_by": "Mg in place of Ru, with one Ru vacancy", "activation_energy_eV": {"r²SCAN": 3.17, "PBEsol": 3.2, "RPBE": 2.9}}, "along [22-4-3]": {"carried_in_r²SCAN_by": "Mg in place of Ru, with one Ru vacancy", "activation_energy_eV": {"r²SCAN": 3.31, "PBEsol": 3.41, "RPBE": 3.06}}, "easiest_top_over_the_lowest_state_in_the_perfect_crystal_eV": {"r²SCAN": 2.13, "PBEsol": 2.11, "RPBE": 1.89}, "easiest_direction_less_the_perfect_crystal_eV": {"r²SCAN": -1.73, "PBEsol": -1.95, "RPBE": -1.63}, "with_the_segregation_energy_counted": {"about": "That difference plus the segregation energy is the change in the activation energy of the flux of Mg, while it's dilute and in equilibrium with the perfect crystal. A strongly bound one soon fills its sites, and then gains less.", "easiest_direction_less_the_perfect_crystal_eV": {"r²SCAN": -2.76, "PBEsol": -3.05, "RPBE": -2.65}, "agreement": "The methods agree on the sign. In r²SCAN, PBEsol and RPBE that flux has a lower activation energy along the boundary. They span 0.40 eV, or 13% of the largest."}, "log10_rates": {"about": "The common logarithm of (kT/h) exp(−E/kT), per second, with that activation energy as E. The prefactor is assumed, and entropies and correlation are left out, so it may be off by a few powers of ten.", "at_100_C": {"easiest direction": {"r²SCAN": -29.9, "PBEsol": -30.3, "RPBE": -26.3, "spread": 4.0}, "perfect crystal": {"r²SCAN": -53.3, "PBEsol": -56.8, "RPBE": -48.4, "spread": 8.4}}, "at_400_C": {"easiest direction": {"r²SCAN": -10.6, "PBEsol": -10.8, "RPBE": -8.6, "spread": 2.2}, "perfect crystal": {"r²SCAN": -23.5, "PBEsol": -25.5, "RPBE": -20.8, "spread": 4.7}}}}, "structures": {"of": "Mg in place of Ru, with one Ru vacancy, at the boundary, relaxed in r²SCAN", "cell_A": [[4.6836, -6.8859, 0.0], [4.6836, 6.8859, 0.0], [0.0, 0.0, 25.7668]], "boundary_at_z_A": 12.88, "symbols": "Ru Ru Ru Ru Ru Ru Ru Ru Ru Ru Ru Ru Ru Ru Ru Ru Ru Ru Ru Ru Ru Ru Ru Ru Ru Ru Ru Ru Ru Ru Ru Ru Ru Ru Ru Ru Ru Ru Ru Ru Ru Ru Ru Ru Ru Ru Ru Ru Ru Ru Ru Ru Ru Ru Ru Ru Ru Ru Ru Ru Ru Ru Ru Ru Ru Ru Ru Ru Ru Ru Ru Ru Ru Ru Ru Ru Ru Ru Ru Ru Ru Ru Ru Ru Ru Ru Ru Ru Ru Ru Ru Ru Ru Ru Ru Ru Ru Ru Ru Ru Ru Ru Ru Ru Ru Ru Ru Ru Ru Ru Ru Ru Ru Ru Ru Ru Ru Ru Mg", "lowest_form_A": [[2.74, 0.72, 0.0], [4.29, 4.16, 0.0], [0.39, 1.71, 1.16], [1.95, 5.15, 1.16], [4.28, 6.17, 1.78], [2.75, 2.72, 1.78], [2.75, 2.72, 23.99], [4.28, 6.17, 23.99], [1.95, 5.15, 24.6], [0.39, 1.71, 24.6], [7.42, 0.72, 0.0], [8.97, 4.16, 0.0], [5.08, 1.71, 1.16], [6.63, 5.15, 1.16], [8.96, 6.17, 1.78], [7.43, 2.72, 1.78], [7.43, 2.72, 23.99], [8.96, 6.17, 23.99], [6.63, 5.15, 24.6], [5.08, 1.71, 24.6], [1.98, 0.39, 2.62], [0.36, 3.83, 2.63], [4.26, 1.45, 3.57], [2.77, 4.89, 3.57], [0.39, 5.96, 4.35], [1.95, 2.51, 4.35], [2.73, 0.13, 5.21], [4.3, 3.56, 5.22], [1.95, 4.64, 6.03], [0.39, 1.2, 6.03], [2.73, 2.25, 6.92], [4.28, 5.69, 6.89], [0.4, 3.3, 7.73], [1.97, 6.77, 7.72], [2.73, 4.36, 8.59], [4.29, 0.92, 8.59], [0.44, 5.44, 9.35], [1.95, 2.01, 9.45], [2.7, 6.53, 10.3], [4.25, 3.03, 10.31], [1.93, 4.16, 11.12], [0.41, 0.71, 11.2], [4.28, 5.16, 11.72], [1.96, 6.18, 12.88], [0.27, 2.8, 12.89], [4.28, 5.15, 14.05], [0.41, 0.71, 14.57], [1.93, 4.16, 14.65], [2.7, 6.53, 15.47], [4.25, 3.03, 15.46], [0.44, 5.44, 16.42], [1.95, 2.01, 16.32], [4.29, 0.92, 17.17], [2.73, 4.36, 17.18], [1.97, 6.77, 18.05], [0.4, 3.3, 18.04], [2.73, 2.25, 18.85], [4.28, 5.69, 18.88], [1.95, 4.64, 19.74], [0.4, 1.2, 19.74], [4.3, 3.56, 20.55], [2.73, 0.13, 20.56], [1.96, 2.51, 21.41], [0.39, 5.96, 21.42], [4.26, 1.45, 22.19], [2.77, 4.89, 22.2], [1.98, 0.39, 23.14], [0.36, 3.83, 23.14], [6.66, 0.39, 2.62], [5.04, 3.83, 2.63], [8.94, 1.45, 3.57], [7.45, 4.89, 3.57], [5.07, 5.96, 4.35], [6.64, 2.52, 4.35], [7.41, 0.12, 5.21], [8.98, 3.57, 5.21], [6.63, 4.65, 6.03], [5.08, 1.2, 6.03], [7.42, 2.25, 6.89], [8.98, 5.69, 6.9], [5.06, 3.32, 7.72], [6.64, 6.76, 7.72], [7.42, 4.39, 8.57], [8.98, 0.92, 8.59], [5.1, 5.43, 9.34], [6.59, 2.01, 9.33], [7.37, 6.52, 10.28], [9.02, 3.06, 10.28], [6.62, 4.16, 11.07], [5.08, 0.72, 11.14], [7.41, 1.76, 11.72], [8.95, 5.21, 11.72], [6.61, 6.07, 12.88], [5.2, 2.8, 12.88], [8.95, 5.21, 14.05], [7.42, 1.76, 14.05], [5.08, 0.72, 14.62], [6.62, 4.16, 14.7], [7.37, 6.52, 15.48], [9.02, 3.06, 15.49], [5.1, 5.43, 16.43], [6.59, 2.01, 16.43], [8.98, 0.92, 17.17], [7.42, 4.39, 17.2], [6.64, 6.77, 18.04], [5.06, 3.32, 18.05], [7.42, 2.25, 18.88], [8.98, 5.68, 18.87], [6.63, 4.64, 19.74], [5.08, 1.2, 19.74], [8.99, 3.57, 20.56], [7.41, 0.12, 20.56], [6.64, 2.52, 21.42], [5.07, 5.96, 21.42], [8.94, 1.45, 22.2], [7.45, 4.89, 22.2], [6.66, 0.39, 23.15], [5.04, 3.83, 23.14], [2.75, 1.77, 12.89]], "top_of_the_easiest_route_A": [[2.74, 0.72, 0.0], [4.29, 4.16, 0.0], [0.39, 1.71, 1.16], [1.95, 5.15, 1.16], [4.28, 6.17, 1.78], [2.75, 2.72, 1.78], [2.75, 2.72, 23.99], [4.28, 6.17, 23.99], [1.95, 5.15, 24.6], [0.39, 1.71, 24.6], [7.42, 0.72, 0.0], [8.97, 4.16, 0.0], [5.08, 1.71, 1.16], [6.63, 5.15, 1.16], [8.96, 6.17, 1.78], [7.43, 2.72, 1.78], [7.43, 2.72, 23.99], [8.96, 6.17, 23.99], [6.63, 5.15, 24.6], [5.08, 1.71, 24.6], [1.97, 0.4, 2.63], [0.35, 3.84, 2.63], [4.24, 1.47, 3.57], [2.75, 4.91, 3.57], [0.37, 5.98, 4.35], [1.93, 2.53, 4.35], [2.7, 0.16, 5.21], [4.27, 3.59, 5.22], [1.91, 4.67, 6.03], [0.36, 1.23, 6.04], [2.69, 2.29, 6.9], [4.25, 5.73, 6.89], [0.34, 3.35, 7.72], [1.91, 6.81, 7.72], [2.68, 4.41, 8.57], [4.24, 0.97, 8.6], [0.36, 5.49, 9.34], [1.89, 2.06, 9.41], [2.61, 6.61, 10.29], [4.21, 3.11, 10.24], [1.83, 4.24, 11.05], [0.27, 0.73, 11.14], [4.17, 5.24, 11.71], [2.0, 6.16, 12.85], [0.04, 2.88, 12.94], [4.34, 5.22, 14.06], [0.42, 0.76, 14.54], [1.98, 4.12, 14.65], [2.76, 6.49, 15.53], [4.39, 3.0, 15.46], [0.49, 5.38, 16.44], [2.03, 1.97, 16.26], [4.34, 0.9, 17.11], [2.79, 4.32, 17.16], [2.01, 6.74, 18.05], [0.45, 3.27, 18.02], [2.78, 2.22, 18.84], [4.32, 5.67, 18.88], [1.99, 4.61, 19.73], [0.43, 1.18, 19.74], [4.32, 3.54, 20.55], [2.76, 0.11, 20.56], [1.98, 2.49, 21.4], [0.42, 5.94, 21.41], [4.28, 1.44, 22.2], [2.79, 4.88, 22.2], [1.99, 0.39, 23.14], [0.37, 3.83, 23.14], [6.66, 0.4, 2.62], [5.03, 3.84, 2.63], [8.92, 1.47, 3.57], [7.44, 4.91, 3.57], [5.05, 5.98, 4.35], [6.61, 2.54, 4.35], [7.38, 0.15, 5.22], [8.96, 3.59, 5.21], [6.6, 4.68, 6.03], [5.04, 1.23, 6.04], [7.37, 2.29, 6.92], [8.93, 5.72, 6.89], [5.03, 3.35, 7.72], [6.6, 6.81, 7.73], [7.36, 4.43, 8.59], [8.92, 0.96, 8.59], [5.05, 5.49, 9.36], [6.55, 2.06, 9.43], [7.32, 6.57, 10.29], [8.92, 3.09, 10.29], [6.6, 4.22, 11.11], [4.97, 0.76, 11.17], [7.34, 1.78, 11.94], [8.91, 5.24, 11.72], [6.64, 6.17, 12.92], [4.93, 2.98, 12.75], [9.02, 5.22, 14.1], [6.31, 1.37, 14.19], [3.94, 0.9, 14.01], [6.74, 4.0, 14.46], [7.31, 6.39, 15.55], [9.0, 3.03, 15.52], [5.14, 5.39, 16.45], [6.72, 2.02, 16.47], [9.04, 0.9, 17.17], [7.46, 4.36, 17.19], [6.68, 6.73, 18.04], [5.11, 3.28, 18.04], [7.48, 2.22, 18.93], [9.02, 5.66, 18.88], [6.66, 4.62, 19.74], [5.11, 1.16, 19.72], [9.02, 3.55, 20.56], [7.44, 0.1, 20.56], [6.65, 2.5, 21.42], [5.1, 5.93, 21.41], [8.96, 1.44, 22.2], [7.47, 4.88, 22.2], [6.67, 0.38, 23.14], [5.05, 3.83, 23.14], [2.43, 1.92, 12.21]]}, "notes_on_the_results": {"doubts": ["For Mg in place of Ru, with one Ru vacancy, at the boundary: its highest hop along [1-100] moves 3 atoms at once, by 6.4 Å in all, in a cell only 8.3 Å wide, so its barrier may depend on that width."]}, "run_times": ["search for forms and paths on the learned potential PET-MAD, 25 runs (95 to 121 atoms): 2 to 3,198 s each on 8 vCPUs (AMD EPYC, AMD EPYC 9755, Intel Xeon).", "search for forms and paths on the learned potential PET-MAD, 3 runs (119 to 121 atoms): 55 to 1,405 s each on 16 vCPUs (AMD EPYC 9755, Intel Xeon).", "force constants on the learned potential PET-MAD, from which DFT's optimiser starts, 36 runs (119 to 121 atoms): 31 to 136 s each on 8 vCPUs (AMD EPYC, AMD EPYC 9755, Intel Xeon).", "r²SCAN relaxations of forms, paths and saddles in the DFT code, 41 runs (119 to 121 atoms): 12 to 82 s each on one H100.", "r²SCAN single point, with a search for lower electronic states, in the DFT code, 21 runs (119 to 121 atoms): 39 to 50 s each on one H100.", "PBEsol stresses of the perfect crystal, for its lattice, in the DFT code (2 atoms): 13 s on 16 vCPUs (AMD EPYC).", "PBEsol single point, with a search for lower electronic states, in the DFT code, 8 runs (119 to 121 atoms): 21 to 26 s each on one H100.", "RPBE stresses of the perfect crystal, for its lattice, in the DFT code (2 atoms): 13 s on 16 vCPUs (AMD EPYC).", "RPBE single point, with a search for lower electronic states, in the DFT code, 8 runs (119 to 121 atoms): 22 to 36 s each on one H100.", "r²SCAN relaxations of forms, paths and saddles in the DFT code, 10 runs (95 to 121 atoms): 200 to 7,399 s each on 8 vCPUs (AMD EPYC, AMD EPYC 9755).", "r²SCAN single point, with a search for lower electronic states, in the DFT code (120 atoms): 45 s on one H200.", "PBEsol single point, with a search for lower electronic states, in the DFT code (120 atoms): 21 s on one H200.", "RPBE single point, with a search for lower electronic states, in the DFT code (120 atoms): 20 s on one H200.", "r²SCAN single point, with a search for lower electronic states, in the DFT code, 8 runs (95 to 96 atoms): 676 to 1,234 s each on 8 vCPUs (AMD EPYC, AMD EPYC 9755).", "PBEsol single point, with a search for lower electronic states, in the DFT code, 5 runs (95 to 96 atoms): 238 to 460 s each on 8 vCPUs (AMD EPYC, Intel Xeon).", "RPBE single point, with a search for lower electronic states, in the DFT code, 5 runs (95 to 96 atoms): 251 to 558 s each on 8 vCPUs (AMD EPYC, AMD EPYC 9755, Intel Xeon)."]}